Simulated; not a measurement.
{"formula": "Ta6Cr5Mn", "space_group": "Immm", "property": "Bader charges", "method": {"name": "r²SCAN, with Bader's analysis of the density", "program": "our DFT code", "known_error": "In our tests on over 100 crystals, our DFT code's and VASP's mean charges of an element differed by 0.01 e in the median, and by about 0.3 e at most, in perchlorates, where our DFT code's match a calculation with all the electrons."}, "notes": ["A Bader charge is not an oxidation state: in a salt it's usually smaller, and in an alloy it also counts how the atoms share the space.", "Our own script averages the atoms' charges, and gives any maximum of the density on a bond between two like atoms of a non-metal or metalloid to those atoms.", "Electrons between the atoms, as in an electride, count as an atom's unless the density has a maximum there.", "The values leave out spin–orbit coupling.", "The remaining notes are on the crystal's structure and ground state.", "r²SCAN puts the magnetic metals Cr, Fe and Co too low in energy beside many of their compounds, so one that has been made can seem unstable, most of all where that element is among its competing phases.", "r²SCAN can give a metal moments that are too large, or that the real one lacks, and can choose the wrong order."], "structure": {"cell": {"a": 4.37, "b": 6.176, "c": 13.101}, "sites": [["Ta", "4g", 0, 0.2524, 0], ["Ta", "8l", 0, 0.2489, 0.3342], ["Cr", "2b", 0, 0.5, 0.5], ["Cr", "4i", 0, 0, 0.1659], ["Cr", "4j", 0.5, 0, 0.3323], ["Mn", "2c", 0.5, 0.5, 0]], "relaxed_in": "r²SCAN", "starting_structure": "a calculated one from the Alexandria database"}, "values": {"mean_charges_e": {"Ta": 0.38, "Cr": -0.29, "Mn": -0.78}, "mean_basin_volumes_Å3": {"Ta": 16.0, "Cr": 13.3, "Mn": 14.4}}, "ground_state": {"method": "r²SCAN", "program": "our DFT code", "energy_above_hull_meV_per_atom": 74, "magnetic_order": "ferromagnetic"}, "run_times": {"this_property": ["Our DFT code, r²SCAN single point with Bader charges (12 atoms, 480 k-points, spin-polarised): 59 s on 16 vCPUs (AMD EPYC)."]}}